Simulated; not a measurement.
{"material": "amorphous SiO₂/largely crystalline HfO₂ with an oxide layer of 75% Lu and 25% Sc", "family": "dipole layers between amorphous silica and largely crystalline hafnia", "design": {"dopant": "Sc", "codopant": "Lu", "share": 75}, "added_cations_1e14_per_cm2": {"Lu": 5.44, "Sc": 1.81}, "method": "Learned potentials made this structure. NEP89 quenched the two films, and PET-MAD relaxed them, and then, with every mass set to 25 u, melted the middle of the stack at 5000 K, held it at 3200 K for 4.5 ps, cooled it to 1400 K in 9 ps and then to 100 K, and relaxed it. r²SCAN at 500 eV (PAW, Γ point, dipole correction) then relaxed it for up to 12 steps, towards 0.12 eV/Å. Atoms tagged 0 stayed where the potentials put them, and those tagged 2 moved as one body. The undoped stacks' and crystalline oxides' values were calculated beforehand in the DFT code, with the same PAW files. A threshold shift is the vacuum step of a blank, which is the same stack with a layer of HfO₂, less this stack's.", "check_against_measurements": "This method missed its check: for six elements, differences between mean shifts were 0.32 V off, where 0.25 was allowed and predicting no change gives 0.44. That supports a large change's direction, and not its size. The other quantities are unchecked. No measured shift was compared for Lu. Measured with Sc alone, in other stacks: −0.05 V for a whole film of its oxide, with fixed charge taken out (Adachi et al., ECS Transactions 11(4), 157, 2007).", "limits": "There is no silicon channel, gate metal or fixed charge, and the layer was put at the interface by hand. The potentials have no explicit long-range electrostatics. PET-MAD's energies favour large dipoles more than r²SCAN's do, so it probably exaggerates differences between layers. The slab's free faces can set its gap. The melt's height is fixed by an assumed volume for each oxide, which the added thickness mostly repeats.", "note": "This is one small glass. Its step scatters from glass to glass by 0.6 to 1.2 V, depending on the layer, so only the mean of many is a prediction. A state's shares are as the DFT code divides it among the atoms, and another division would give other shares.", "zero_of_the_shifts": "The blank only adds HfO₂ to HfO₂, which should shift nothing, yet its vacuum step lies 0.26 ± 0.05 V from that of the stack with no layer, for an unknown cause. So the zero of these shifts is unsure by about that much, and those from the blank were mostly more negative than the measured ones. This layer's mean shift is negative from the blank and positive from the stack with no layer, so the calculation doesn't show which way it moves a threshold.", "threshold_shift_of_all_cells_V": {"mean": -0.256, "standard_error": 0.078, "cells": 124, "mean_from_the_stack_with_no_layer": 0.012}, "r2SCAN": {"vacuum_step_hafnia_less_silica_eV": -1.503, "slab_gap_eV": 4.076, "highest_filled_state_shares": {"O": 0.93, "Si": 0.0, "Hf": 0.04, "Sc": 0.0, "Lu": 0.03}, "lowest_empty_state_shares": {"O": 0.37, "Si": 0.02, "Hf": 0.29, "Sc": 0.26, "Lu": 0.06}, "threshold_shift_V": -0.425, "largest_force_left_eV_per_angstrom": 0.211, "dopants": {"Lu": {"effective_coordination_number": 5.1, "oxygen_bond_angstrom": 2.19, "share_of_its_oxygens_on_Si": 0.33, "share_of_its_oxygens_on_Hf": 0.62}, "Sc": {"effective_coordination_number": 4.97, "oxygen_bond_angstrom": 2.055, "share_of_its_oxygens_on_Si": 0.27, "share_of_its_oxygens_on_Hf": 0.82}}, "Si_O_Si_bridges": 43, "oxygens_on_one_Si": 10, "O_O_bonds": 0}, "structure_from_the_learned_potentials": {"cell_angstrom": [10.5, 10.5, 29.0], "elements": "O O O O Si O O Si Si Si O O Si O O O O Si Si O O O O O Si Si O Si O O O O O Si Si Si O Si Si Si Si O O O O O O Si O O O O O O O O O O Si Si Si O O Si O O Si O O O Si O O O O O Hf O O Hf O O O O Hf O O O O O O O Hf O Hf O Hf O O Hf O O Hf Hf Hf Hf O Hf Hf O O Hf O O Hf O O O O O O Hf Hf O Hf O O O O O Hf Hf Hf O O Hf O Hf O O Hf O O O O O Sc O O O Lu O O Lu Lu O Lu O Lu Lu O O O Sc", "tags": "10110100000110001001000101100101011111111000110110010101111011101001000121111222212212211111221112221112111221121212212121112112121222221221122211111111111111111111", "positions_angstrom": [[2.28, 6.432, 10.45], [8.428, 9.501, 7.406], [1.246, 2.748, 9.566], [1.567, 8.222, 12.587], [6.46, 1.243, 5.929], [7.249, 6.522, 11.102], [7.334, 5.438, 5.646], [0.918, 10.482, 6.444], [5.293, 10.36, 8.174], [8.407, 6.592, 6.105], [3.147, 2.494, 6.012], [7.594, 6.35, 13.978], [7.488, 8.091, 11.218], [2.041, 4.934, 5.983], [6.105, 4.55, 7.896], [6.341, 0.931, 7.522], [5.152, 10.364, 9.774], [0.314, 2.493, 8.256], [7.405, 8.448, 8.101], [1.78, 9.614, 10.244], [0.814, 1.424, 7.166], [8.409, 8.034, 5.274], [5.873, 8.886, 7.713], [4.668, 5.296, 10.006], [0.693, 5.272, 6.85], [4.875, 9.277, 10.964], [5.343, 1.274, 12.077], [3.574, 0.929, 6.058], [9.287, 2.164, 8.649], [5.368, 2.812, 9.775], [3.861, 0.274, 7.533], [3.694, 9.649, 11.991], [2.281, 0.068, 5.546], [0.487, 9.371, 9.289], [1.291, 7.291, 13.886], [2.048, 4.245, 13.486], [8.589, 8.348, 12.43], [0.874, 6.401, 9.652], [9.114, 1.463, 10.114], [8.706, 7.566, 13.869], [2.085, 9.596, 11.846], [7.872, 6.982, 7.597], [10.147, 10.115, 5.495], [5.003, 0.852, 5.26], [6.215, 8.946, 11.806], [0.056, 7.828, 9.688], [0.218, 3.897, 7.515], [6.185, 2.199, 11.068], [1.564, 3.858, 11.988], [9.927, 5.966, 6.079], [1.153, 6.205, 8.078], [4.41, 7.913, 10.192], [7.592, 0.254, 5.269], [1.006, 3.373, 14.436], [3.555, 4.084, 8.023], [7.563, 1.438, 10.562], [4.317, 6.251, 12.298], [6.478, 3.438, 12.159], [0.528, 3.595, 10.78], [6.264, 4.364, 6.264], [3.874, 6.493, 10.776], [9.896, 0.01, 9.862], [0.071, 5.091, 10.263], [4.898, 4.13, 8.937], [1.504, 0.399, 12.571], [6.743, 2.852, 5.815], [3.355, 4.049, 6.398], [9.825, 2.544, 11.184], [0.94, 9.397, 7.648], [4.732, 4.597, 5.709], [8.635, 9.6, 5.797], [7.687, 8.633, 9.692], [4.523, 9.581, 21.925], [0.423, 9.705, 17.728], [8.442, 8.403, 15.243], [5.697, 5.767, 17.879], [9.583, 4.457, 18.352], [7.292, 0.835, 23.685], [1.994, 9.58, 21.719], [0.752, 2.582, 23.307], [7.292, 7.838, 23.696], [0.585, 4.259, 19.748], [7.292, 4.33, 23.691], [4.849, 4.336, 23.733], [6.956, 9.554, 19.616], [4.849, 7.83, 23.736], [4.528, 2.584, 21.92], [8.346, 7.852, 20.022], [5.668, 9.888, 17.913], [8.382, 4.458, 20.041], [3.142, 0.771, 20.053], [8.228, 6.096, 17.933], [5.997, 2.582, 23.314], [9.771, 9.581, 21.928], [4.391, 0.895, 18.444], [6.357, 1.183, 15.32], [6.874, 2.628, 19.747], [4.85, 0.834, 23.736], [7.243, 6.09, 21.736], [5.996, 9.581, 23.317], [3.11, 7.915, 19.99], [0.62, 7.896, 19.73], [1.915, 9.857, 16.137], [0.747, 6.082, 23.31], [1.748, 2.606, 19.598], [1.782, 9.526, 19.595], [5.808, 4.308, 19.913], [3.409, 7.832, 22.205], [5.992, 6.083, 23.317], [3.133, 2.542, 18.119], [3.046, 9.731, 17.873], [8.656, 7.834, 22.218], [5.8, 0.887, 19.925], [7.242, 9.583, 21.732], [6.939, 6.075, 19.588], [4.526, 6.084, 21.917], [10.104, 4.336, 23.738], [8.246, 9.638, 17.979], [2.045, 7.835, 23.683], [8.27, 2.595, 18.318], [9.772, 6.086, 21.924], [1.764, 6.11, 19.533], [9.53, 0.778, 18.353], [8.387, 0.726, 20.052], [3.412, 4.333, 22.202], [3.385, 3.32, 13.745], [5.706, 2.526, 17.886], [1.999, 2.584, 21.719], [8.919, 3.983, 16.258], [2.046, 4.329, 23.676], [7.178, 2.629, 16.434], [3.414, 0.832, 22.202], [8.66, 4.334, 22.217], [10.105, 0.834, 23.736], [9.775, 2.586, 21.924], [0.751, 9.58, 23.309], [0.601, 0.864, 19.678], [8.662, 0.833, 22.214], [2.045, 0.83, 23.673], [8.829, 1.255, 16.281], [10.318, 2.557, 15.836], [1.996, 6.088, 21.723], [10.103, 7.83, 23.74], [7.248, 2.588, 21.73], [1.764, 8.126, 15.217], [5.861, 7.821, 19.612], [2.182, 1.48, 13.987], [3.08, 4.315, 20.088], [6.294, 4.008, 15.271], [3.32, 0.406, 15.191], [6.966, 6.064, 16.07], [3.116, 6.004, 18.073], [0.793, 0.838, 15.363], [9.641, 7.842, 18.233], [6.258, 5.51, 12.501], [0.308, 6.021, 17.997], [6.943, 9.657, 16.08], [2.009, 5.811, 13.834], [5.36, 2.409, 13.82], [4.518, 7.718, 17.964], [10.212, 6.954, 13.978], [0.315, 2.632, 17.748], [5.805, 7.842, 16.193], [4.306, 4.351, 18.468]]}, "structure_after_r2SCAN": {"cell_angstrom": [10.5, 10.5, 29.0], "elements": "O O O O Si O O Si Si Si O O Si O O O O Si Si O O O O O Si Si O Si O O O O O Si Si Si O Si Si Si Si O O O O O O Si O O O O O O O O O O Si Si Si O O Si O O Si O O O Si O O O O O Hf O O Hf O O O O Hf O O O O O O O Hf O Hf O Hf O O Hf O O Hf Hf Hf Hf O Hf Hf O O Hf O O Hf O O O O O O Hf Hf O Hf O O O O O Hf Hf Hf O O Hf O Hf O O Hf O O O O O Sc O O O Lu O O Lu Lu O Lu O Lu Lu O O O Sc", "tags": "10110100000110001001000101100101011111111000110110010101111011101001000121111222212212211111221112221112111221121212212121112112121222221221122211111111111111111111", "positions_angstrom": [[2.213, 6.332, 10.476], [8.428, 9.501, 7.406], [1.198, 2.77, 9.594], [1.369, 8.274, 12.543], [6.46, 1.243, 5.929], [7.313, 6.522, 11.008], [7.334, 5.438, 5.646], [0.918, 10.482, 6.444], [5.293, 10.36, 8.174], [8.407, 6.592, 6.105], [3.147, 2.494, 6.012], [7.393, 6.412, 13.848], [7.461, 8.097, 11.176], [2.041, 4.934, 5.983], [6.105, 4.55, 7.896], [6.341, 0.931, 7.522], [5.088, 10.294, 9.758], [0.314, 2.493, 8.256], [7.405, 8.448, 8.101], [1.739, 9.691, 10.277], [0.814, 1.424, 7.166], [8.409, 8.034, 5.274], [5.873, 8.886, 7.713], [4.673, 5.223, 10.087], [0.693, 5.272, 6.85], [4.787, 9.185, 10.912], [5.189, 1.244, 11.867], [3.574, 0.929, 6.058], [9.287, 2.164, 8.649], [5.346, 2.741, 9.635], [3.861, 0.274, 7.533], [3.646, 9.502, 11.996], [2.281, 0.068, 5.546], [0.486, 9.379, 9.284], [1.058, 7.389, 13.86], [1.684, 4.354, 13.506], [8.481, 8.436, 12.434], [0.823, 6.387, 9.639], [9.073, 1.42, 10.073], [8.466, 7.649, 13.874], [2.042, 9.618, 11.877], [7.872, 6.982, 7.597], [10.147, 10.115, 5.495], [5.003, 0.852, 5.26], [6.124, 8.851, 11.748], [0.064, 7.839, 9.69], [0.218, 3.897, 7.515], [6.14, 2.11, 10.919], [1.334, 3.934, 11.991], [9.927, 5.966, 6.079], [1.153, 6.205, 8.078], [4.319, 7.828, 10.13], [7.592, 0.254, 5.269], [0.549, 3.562, 14.406], [3.555, 4.084, 8.023], [7.515, 1.33, 10.476], [4.259, 6.223, 12.309], [6.426, 3.372, 11.968], [0.383, 3.62, 10.74], [6.264, 4.364, 6.264], [3.8, 6.436, 10.787], [9.87, -0.008, 9.84], [-0.061, 5.107, 10.196], [4.898, 4.13, 8.937], [1.612, 0.42, 12.709], [6.743, 2.852, 5.815], [3.355, 4.049, 6.398], [9.719, 2.529, 11.156], [0.94, 9.397, 7.648], [4.732, 4.597, 5.709], [8.635, 9.6, 5.797], [7.691, 8.684, 9.681], [3.571, 9.736, 21.53], [-0.425, 9.864, 17.382], [8.051, 8.462, 15.237], [4.844, 5.88, 17.397], [8.739, 4.601, 18.02], [6.34, 0.99, 23.289], [1.042, 9.734, 21.323], [-0.2, 2.736, 22.912], [6.34, 7.992, 23.301], [-0.304, 4.405, 19.393], [6.34, 4.485, 23.295], [3.896, 4.49, 23.338], [6.01, 9.709, 19.197], [3.896, 7.984, 23.34], [3.575, 2.738, 21.524], [7.392, 7.994, 19.622], [4.84, 10.041, 17.382], [7.467, 4.625, 19.656], [2.236, 0.958, 19.596], [7.37, 6.22, 17.571], [5.045, 2.737, 22.918], [8.818, 9.736, 21.532], [3.448, 1.027, 17.858], [5.663, 1.313, 14.952], [5.935, 2.745, 19.337], [3.898, 0.989, 23.34], [6.291, 6.245, 21.34], [5.043, 9.736, 22.921], [2.157, 8.008, 19.694], [-0.318, 8.042, 19.33], [1.074, 9.969, 15.995], [-0.205, 6.237, 22.914], [0.896, 2.749, 19.21], [0.885, 9.638, 19.279], [4.898, 4.456, 19.499], [2.457, 7.987, 21.809], [5.039, 6.238, 22.921], [2.277, 2.76, 17.723], [2.204, 9.692, 17.661], [7.704, 7.988, 21.823], [4.857, 1.019, 19.42], [6.29, 9.738, 21.336], [6.025, 6.226, 19.191], [3.574, 6.239, 21.521], [9.152, 4.49, 23.342], [7.395, 9.821, 17.64], [1.093, 7.99, 23.287], [7.427, 2.744, 17.972], [8.82, 6.24, 21.528], [0.896, 6.281, 19.147], [8.664, 0.952, 18.048], [7.435, 0.901, 19.683], [2.46, 4.488, 21.806], [2.967, 3.391, 13.828], [4.872, 2.692, 17.41], [1.046, 2.739, 21.323], [8.19, 4.103, 15.93], [1.093, 4.484, 23.28], [6.445, 2.766, 16.08], [2.462, 0.987, 21.806], [7.708, 4.489, 21.821], [9.153, 0.988, 23.341], [8.822, 2.74, 21.528], [-0.202, 9.734, 22.913], [-0.31, 1.005, 19.36], [7.71, 0.988, 21.818], [1.093, 0.985, 23.277], [8.085, 1.389, 15.938], [9.589, 2.697, 15.522], [1.044, 6.243, 21.328], [9.151, 7.985, 23.345], [6.295, 2.743, 21.334], [1.539, 8.248, 15.164], [4.923, 7.971, 19.097], [1.76, 1.676, 14.143], [2.176, 4.481, 19.691], [5.754, 4.149, 14.773], [2.628, 0.752, 15.68], [6.232, 6.161, 15.713], [2.264, 6.188, 17.688], [0.101, 0.972, 15.053], [8.728, 7.984, 17.804], [6.224, 5.452, 12.31], [-0.546, 6.169, 17.606], [6.273, 9.785, 15.705], [1.773, 5.918, 13.82], [4.921, 2.568, 13.426], [3.691, 7.852, 17.354], [9.983, 7.081, 14.036], [-0.5, 2.734, 17.434], [5.169, 7.976, 15.705], [3.418, 4.516, 18.05]]}, "run_times": ["melt and quench of 2 cells with the learned potential PET-MAD, 64 runs (164 atoms): 2,024 to 5,140 s each on 4 vCPUs (AMD EPYC, Intel Xeon).", "r²SCAN relaxation, 128 runs (164 atoms): 130 to 1,020 s each on 16 vCPUs (AMD EPYC, Intel Xeon).", "HSE06 single point, 4 runs (164 atoms): 425 to 596 s each on 16 vCPUs (AMD EPYC)."]}